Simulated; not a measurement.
{"formula": "PuI4", "space_group": "P-1", "property": "relaxed structure and formation energy", "method": {"name": "r²SCAN+rVV10", "program": "dft", "known_error": "On compounds of Pa to Cm in our tests, with or without rVV10, it missed over 50 measured formation enthalpies by 0.07 to 0.08 eV per atom and 147 volumes by 2.2% on average. Its competing phases and elements may have used any of our builds."}, "notes": ["A learned potential took the relaxation's first steps, and DFT finished it. No distortion of lower symmetry was looked for, except any that an order of spins or orbitals brings, so the crystal may be unstable against one.", "The values with spin–orbit coupling rest on a further run, with no atom moved and the spins started along c. All the others leave it out. With Pa to Cm we haven't tested the coupling's effect on the formation energy against measurement, and it can differ much between functionals and between programs.", "In our tests the cohesive energies of Th to Cm missed by up to 1 eV per atom.", "The density takes Pu's mass number as 244.", "A label such as I1 counts that element's sites, in the structure's order.", "A partly filled 5f shell has several states in r²SCAN, and a calculation can end in one that is up to 0.1 eV per atom above the lowest, with another gap and another ranking of the magnetic orders. An order of the 5f electrons can distort a crystal far more here than it really does: in our tests it strained a cubic one by 3.5%.", "The moments on plutonium are the spins alone, without the orbital moment, which opposes the spin and is usually as large or larger. The real moments on plutonium, and their order, may be quite different, or they may vanish.", "Plutonium has no stable isotope, so this crystal is radioactive.", "Its gap is called direct or indirect in the zone of the magnetic cell, which is twice as large as the crystal's primitive cell and folds its bands. r²SCAN puts the filled 5f levels of plutonium too high and the empty ones too low, so the real gap may be much wider than r²SCAN's, as it was by 1.5 to 2 eV in our tests of three dioxides.", "r²SCAN+rVV10 can choose the wrong magnetic order, or give one to a crystal that really has none."], "caution": "Some of these results are doubtful; see the notes after them.", "structure": {"cell": {"a": 7.377, "b": 7.439, "c": 7.882, "alpha": 80.13, "beta": 77.03, "gamma": 84.12}, "sites": [["Pu", "2i", 0.2014, 0.0447, 0.1943], ["I", "2i", 0.0938, 0.7404, 0.0252], ["I", "2i", 0.1346, 0.7765, 0.5418], ["I", "2i", 0.3797, 0.3292, 0.2954], ["I", "2i", 0.4224, 0.177, 0.8085]], "relaxed_in": "r²SCAN+rVV10", "before_relaxation": {"source": "a calculated one, made by putting other elements into a structure from the Materials Project or the Crystallography Open Database and relaxing it with the learned potential PET-OMat", "space_group": "C2/m", "cell": {"a": 12.231, "b": 9.609, "c": 8.131, "beta": 93.85}, "sites": [["Pu", "4i", 0.1928, 0, 0.4475], ["I", "4i", 0.049, 0, 0.7401], ["I", "4i", 0.3211, 0, 0.16], ["I", "8j", 0.1399, 0.3098, 0.3495]]}}, "values": {"formation_energy_eV_per_atom": -1.064, "energy_above_hull_meV_per_atom": 75, "cohesive_energy_eV_per_atom": 2.97, "band_gap_eV": 0.32, "gap_is_direct": true, "least_direct_gap_eV": 0.32, "density_g_per_cm3": 6.02, "volume_Å3_per_atom": 41.44, "magnetic_order": "antiferromagnetic", "kind_of_order_is_decided_in_this_method": true, "net_moment_μB_per_formula_unit": 0.0, "formation_energy_with_spin_orbit_eV_per_atom": -1.07, "band_gap_with_spin_orbit_eV": 0.29, "dimensions_of_bonding": 2, "is_polar": false, "nearest_neighbours_Å": {"Pu–I": 2.91}, "neighbours": {"Pu": "7 I at 2.91 to 3.21 Å", "I1": "2 Pu at 3.07 and 3.21 Å (102° apart)", "I2": "2 Pu at 3.07 and 3.19 Å (107° apart)", "I3": "1 Pu at 2.91 Å", "I4": "2 Pu at 3.08 and 3.15 Å (101° apart)"}, "lowest_mixture_of_other_formulas": [{"formula": "PuI3", "space_group": "Cmcm", "share_of_atoms": 0.8, "formation_energy_eV_per_atom": -1.423, "structure_is_from": "the Materials Project"}, {"formula": "I2", "share_of_atoms": 0.2}], "energy_above_that_mixture_meV_per_atom": 75}, "notes_on_the_results": {"notes": ["The hull is built from a list of measured and predicted phases of these elements, in the same method. Most of those were relaxed by a learned potential and then loosely by DFT, which in a few left the potential's cell as it was. Where a further search of such a phase's structure and magnetic order ended lower and lowers the hull, that result counts.", "The crystal's relaxation began in space group C2/m with 10 atoms in the primitive cell, and didn't keep that symmetry.", "Through its 7 I, Pu shares edges with 3 Pu.", "The strongest bonds, judged by their lengths, form layers, and the shortest contact between those is I–I at 3.98 Å.", "The formation energy is relative to distorted δ-Pu (not its usual form, antiferromagnetic in r²SCAN+rVV10, unlike the real metal) and solid I₂.", "Another structure of this formula, one built by analogy with a form of ThI₄, in space group P2_1/c, lies 21 meV per atom below the crystal. That structure has a formation energy of −1.085 eV per atom and 39.7 Å³ per atom, and is listed with 20 atoms in its primitive cell. On its own mesh of k-points, that structure's gap is 0.1 eV in r²SCAN+rVV10 (a full calculation may find another magnetic order, and a gap that differs by about 1 eV).", "Spin–orbit coupling changes the gap by at most a third, and on average narrows the direct gaps by under a third of the least one, so the bands are taken not to be inverted by it. Its band edges weren't searched for again with spin–orbit coupling, so its gap with that may be too wide."]}, "run_times": {"relaxation_and_ground_state": ["r²SCAN+rVV10 single point, 6 runs (10 atoms, spin-polarised): from 1.7 min (30 k-points, light settings) to 3.1 min (24 k-points) on 4 vCPUs (Intel Xeon), summing to 12 min.", "r²SCAN+rVV10 single point, 22 runs (spin-polarised): from 43 s (10 atoms, 42 k-points, light settings) to 3.9 min (20 atoms, 25 k-points, light settings) on 16 vCPUs (Intel Xeon), summing to 33 min.", "r²SCAN+rVV10 relaxation, 7 runs (spin-polarised): from 2.9 min (10 atoms, 105 k-points, 2 steps) to 57 min (20 atoms, 64 k-points, 18 steps) on 16 vCPUs (Intel Xeon), summing to 2.1 h.", "r²SCAN+rVV10 single point with band energies, 3 runs (20 atoms, spin-polarised): from 3.6 min (18 k-points, bands at 12 k-points) to 28 min (64 k-points, bands at 133 k-points) on 16 vCPUs (Intel Xeon), summing to 39 min.", "r²SCAN+rVV10+SOC single point with band energies (20 atoms, 18 k-points, bands at 12 k-points): 24 min on 16 vCPUs (Intel Xeon).", "Together these used 61 vCPU-hours."]}}